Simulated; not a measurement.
{"formula": "Sr3GeO5", "space_group": "P-43m", "property": "orbital make-up of the electronic states", "method": {"name": "r²SCAN, with Löwdin's projections of the states", "program": "our DFT code", "known_error": "In our tests on 61 crystals, our DFT code and VASP agreed within 0.05 eV on a centre and 1 point on a share nine times in ten, but another choice of orbitals often changes a share by 10 to 60% of itself, and typically moves a centre by 0.1 eV, or by 0.3 for an early metal's d and 0.7 for a metal's p."}, "notes": ["Our DFT code projects the states on free atoms' orbitals, made orthogonal by Löwdin's method, and our own script averages over energy, so counts and shares are approximate.", "A shell's centre is the mean energy of the middle 80% of its filled states, over all its element's atoms, and its marks are the means around their 10% and 90% points. Its count includes its share of the bonds, so a formally empty shell has one too.", "What a shell has below the lowest energy that is counted, as in the 2s bands of N, O and F, is left out, so its count can be short.", "Energies are from the valence-band top, and states are counted down to −12 eV, or −17 for Ge 4s. A shell may have gaps between its marks, so its centre is a mean and needn't be a level. Weight in a distant band can pull a mark far out, and the centre too.", "The shares of the highest filled and the lowest empty state are means over any states that are degenerate with them. Those within 0.3 eV can differ, since a flatter band nearby can outweigh that state.", "The empty d shell of Sr is projected on for the shares, and not for the counts.", "The d shell of Sr is wide enough to take in part of the neighbours' states, so its weight in the filled states can be too high.", "The remaining notes are on the crystal's structure and ground state.", "The gap in r²SCAN is typically 20 to 30% too narrow, by our tests."], "caution": "Some of these results are doubtful; see the notes after them.", "values": {"filled_shells": {"Ge 4s": {"electrons_per_atom": 0.5, "centre_eV": -7.04, "lower_mark_eV": -8.9, "upper_mark_eV": -7.0}, "Ge 4p": {"electrons_per_atom": 1.0, "centre_eV": -4.33, "lower_mark_eV": -4.5, "upper_mark_eV": -3.8}, "O 2p": {"electrons_per_atom": 5.2, "centre_eV": -2.31, "lower_mark_eV": -4.7, "upper_mark_eV": -0.4}}, "shares_within_0.3_eV_of_the_valence_band_top_percent": {"O 2p": 88, "Sr 4d": 7, "the rest": 4}, "shares_within_0.3_eV_of_the_conduction_band_bottom_percent": {"Sr 4d": 6, "O 2p": 6, "Ge 4s": 1, "the rest": 87}, "shares_of_the_highest_filled_state_percent": {"O 2p": 94, "Sr 4d": 2, "Ge 4p": 1, "the rest": 4}, "shares_of_the_lowest_empty_state_percent": {"Sr 4d": 6, "O 2p": 3, "Ge 4s": 1, "the rest": 90}}, "structure": {"cell": {"a": 5.303}, "sites": [["Sr", "3c", 0, 0.5, 0.5], ["Ge", "1a", 0, 0, 0], ["O", "1b", 0.5, 0.5, 0.5], ["O", "4e", 0.1909, 0.1909, 0.1909]], "relaxed_in": "r²SCAN", "starting_structure": "a calculated one from the Open Quantum Materials Database"}, "ground_state": {"method": "r²SCAN", "program": "our DFT code", "energy_above_hull_meV_per_atom": 74, "magnetic_order": "none"}, "notes_on_the_results": {"notes": ["The rest of the states lies in shells that aren't named, such as most elements' outer s, or in no orbital, as between the atoms. At the conduction-band bottom it is so large that the named shells are a poor description. Most metals' empty p shells aren't projected on, so their neighbours' counts and shares take in part of that weight.", "The remaining notes are on the crystal's structure and ground state.", "Another structure of this formula, one from the Materials Project in space group P4/ncc, lies 68 meV per atom below the crystal."]}, "run_times": {"this_property": ["Our DFT code, r²SCAN single point with density of states, 2 runs (9 atoms, 5×5×5 k-mesh, 11×11×11 k-mesh for the density of states): 22 to 25 s each on 4 vCPUs (AMD EPYC).", "Of these, the runs added for the analysis of the shells (methods run: r²SCAN) used 88 vCPU-seconds.", "Of these, the runs added for the analysis of the band edges (methods run: r²SCAN) used 1.7 vCPU-minutes.", "A calculation may also rest on runs that weren't added for it."]}}